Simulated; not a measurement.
{"formula": "K3Ra2UO6", "space_group": "C2/m", "property": "effective masses", "method": {"name": "r²SCAN+U without spin–orbit coupling or phonons, as the bare bands' conductivity masses, averaged over each edge's carriers at 300 K", "program": "The DFT code and BoltzTraP2 26.3.1"}, "notes": ["A carrier's mass is the harmonic mean over directions.", "The distance to the next band is the least at one k-point, among the states within 0.1 eV of the edge.", "A density-of-states mass is that of one band with both spins which would hold as many carriers.", "The moments are held in their order, which a real crystal may have lost at 300 K. Another order, even of nearly the same energy, can halve or double a heavy mass.", "Values are capped at 50 mₑ. A heavier mass is only rough, and the interpolation's noise can make it far too light.", "These masses can depend strongly on the U, and with the same U two codes differed by a quarter in one of our tests. Real carriers in such a crystal may hop as small polarons, which are left out.", "In reality an actinide's 5f bands are much changed by spin–orbit coupling and by correlation, which are left out, so the figures for any edge that is made of them are only a rough guide.", "The remaining notes are on the crystal's structure and ground state.", "Nearly all the compounds of Ra from which the hull is built are copies of like elements' compounds, so a missing competing phase is likelier than usual.", "The ground state's moments on uranium are the spins alone, without the orbital moments that spin–orbit coupling brings. The real moments on uranium, and their order, may be quite different, or they may vanish.", "In our tests on UO₂, CeO₂ and CeF₃, the gap in r²SCAN+U was about 1 to 3 eV too narrow (against the measured gaps in Chen and Kaltsoyannis, J. Phys. Chem. C 126, 11426, 2022; Lukens et al., Chemical Science, 2023; and Itoh et al., Journal of Luminescence, 2009).", "With spin–orbit coupling a gap in r²SCAN+U is usually too narrow, so it needn't be nearer the real one than the gap without.", "r²SCAN+U can choose the wrong magnetic order, or give one to a crystal that really has none."], "caution": "Some of these results are doubtful; see the notes after them.", "structure": {"cell": {"a": 6.701, "b": 11.711, "c": 6.58, "beta": 109.97}, "sites": [["K", "2a", 0, 0, 0], ["K", "4g", 0, 0.3476, 0], ["Ra", "4h", 0, 0.1679, 0.5], ["U", "2d", 0, 0.5, 0.5], ["O", "4i", 0.2916, 0, 0.6933], ["O", "8j", 0.2005, 0.3659, 0.7005]], "relaxed_in": "r²SCAN+U (U = 1 eV on uranium)", "starting_structure": "a guess, made by putting other elements into another crystal's structure, with its cell estimated from like compounds, by learned potentials and a fit to DFT's volumes"}, "values": {"electron_mass_mₑ": 1.6, "electron_masses_by_direction_mₑ": {"at 4° from the normal to the ab plane": 0.91, "at 4° from a": 2.0, "along b": 3.0}, "electron_density_of_states_mass_mₑ": 1.4, "effective_density_of_conduction_states_at_300_K_per_cm3": 4.3e+19, "conduction_bottom_at": "Γ", "distance_to_the_next_conduction_band_of_its_spin_eV": 0.55, "distance_to_the_conduction_bottom_of_the_other_spin_eV": 0.01, "hole_mass_mₑ": "over 50", "hole_masses_by_direction_mₑ": {"at 3° from a": "over 50", "along b": "over 50", "at 3° from the normal to the ab plane": "over 50"}, "hole_density_of_states_mass_mₑ": 19, "effective_density_of_valence_states_at_300_K_per_cm3": 2e+21, "valence_top_at": "Γ", "distance_to_the_next_valence_band_of_its_spin_eV": 1.32, "distance_to_the_valence_top_of_the_other_spin_eV": 1.33}, "ground_state": {"method": "r²SCAN+U", "program": "dft", "energy_above_hull_meV_per_atom": 0, "magnetic_order": "ferromagnetic", "kind_of_order_is_decided_in_this_method": false}, "notes_on_the_results": {"notes": ["Holes, whose edge lies at Γ: 160 mₑ at 3° from a, 290 along b and 540 at 3° from the normal to the ab plane, with a harmonic mean of 260. Their density-of-states mass, that of one band with both spins which would hold as many carriers as all their valleys do, is 18.6 mₑ. At the edge's own wavevector, the next band of its spin lies 1.43 eV lower. Among the states within 0.1 eV of the edge, that vertical distance falls to about 1.32 eV. The other spin's edge lies about 1.33 eV lower.", "The remaining notes are on the crystal's structure and ground state.", "The magnetic order is undecided, since the lowest states are too close to rank with confidence."], "on_the_method": {"known_error": "We have no test on magnets or on bands as narrow as its holes', whose masses depend strongly on the functional and the U, and whose real carriers often hop as small polarons."}}, "run_times": {"this_property": ["r²SCAN+U single point with band energies, 5 runs (12 atoms, 192 k-points, spin-polarised): from 30 s (bands at 206 k-points) to 2.1 min (bands at 320 k-points) on 16 vCPUs, summing to 5.8 min.", "BoltzTraP2, band interpolation and Boltzmann transport (12 atoms, 4 bands, 348 irreducible k-points): 7 s on 4 vCPUs (AMD EPYC).", "Together these used 94 vCPU-minutes."]}}